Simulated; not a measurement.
{"formula": "CaMn2As2", "space_group": "P-3m1", "property": "lattice thermal conductivity", "of": {"temperature_K": 600}, "method": {"name": "the phonons' Boltzmann equation with three-phonon, four-phonon and isotope scattering but none by spins, and wave-like tunnelling between branches, on forces from r²SCAN", "program": "The DFT code, phono3py 4.13 and FourPhonon 1.3, with our own scripts for the force constants", "known_error": "In our test of r²SCAN near 300 K on 44 crystals that are bonded in three dimensions, it lay typically 13% above single crystals' measured values and 50% above polycrystals', and one in ten was off by a factor of 2. None of those was a metal or a magnet, or held hydrogen."}, "notes": ["The crystal is taken as perfectly ordered, and any mixing of its elements on one kind of site, as in a solid solution, would usually lower the conductivity, and greatly if their masses differ widely.", "The conductivity is a mean over directions, for the perfect lattice as it is at 0 K, whether or not that survives to this temperature.", "The force constants were fitted to the forces in 114 randomly displaced supercells, with Born charges found by perturbation theory with PBEsol+U, on the crystal as relaxed in that, with a U of 3.9 eV on Mn.", "The forces are those of the antiferromagnetic state that was calculated, at 0 K. Heat that the spins carry is left out, and so is their scattering of phonons. That scattering would lower the lattice's part, above all where the spins are disordered. In our test at 300 K, MnF₂, MnO and MnTe, and NiO and Fe₂O₃ with a U, came out at 0.7 to 1.4 times their measured conductivities, but Cr₂O₃ at 3.4 times.", "The strongest bonds set the cubic forces' share, which says little of a loosely held atom.", "The carriers' medians are weighted by the heat that each mode carries, and that of the free path needn't be the product of the other two. These medians follow whichever modes still carry the heat, so more scattering can raise them.", "Branches are counted from the lowest at each wavevector.", "The phonons' mesh has 2,601 wavevectors, and a listed mode's share of the heat is that of all its equivalent wavevectors together. The modes nearest Γ also stand for the longer waves that the mesh misses, so their shares, and those of the lowest frequencies, depend on the mesh.", "Tunnelling between branches is in the conductivity, and is left out of the shares of the heat and of the medians.", "The grains' walls are taken to scatter every phonon. The values by axis within one grain have the bulk crystal's tunnelling.", "The heat capacity and the diffusivity too are the vibrations' alone.", "Wavevectors q are in the reciprocal axes of the conventional cell.", "The remaining notes are on the crystal's structure and ground state.", "A non-collinear magnetic order, of which none was calculated, may be lower.", "r²SCAN can choose the wrong magnetic order, or give one to a crystal that really has none."], "caution": "The crystal's structure or ground state is in some doubt; see the notes after the results.", "structure": {"cell": {"a": 4.225, "c": 6.968}, "sites": [["Ca", "1a", 0, 0, 0], ["Mn", "2d", "1/3", "2/3", 0.3797], ["As", "2d", "1/3", "2/3", 0.7414]], "relaxed_in": "r²SCAN", "starting_structure": "a calculated one from the Materials Project"}, "values": {"conductivity_W_per_m_K": 3.3, "conductivity_by_axis_W_per_m_K": {"a": 3.6, "b": 3.6, "c": 2.6}, "isotopically_pure_conductivity_W_per_m_K": 3.3, "conductivity_in_100_nm_grains_W_per_m_K": 2.5, "conductivity_by_axis_within_one_100_nm_grain_W_per_m_K": {"a": 2.8, "b": 2.8, "c": 1.9}, "frequency_below_which_heat_is_carried_in_100_nm_grains_cm-1": {"50%": 78, "90%": 153}, "percent_of_heat_by_the_lowest_three_branches_in_100_nm_grains": 72, "lattice_thermal_diffusivity_mm2_per_s": 1.7, "isochoric_heat_capacity_MJ_per_m3_K": 1.9, "heat_carriers": {"median_free_path_nm": 13, "median_speed_km_per_s": 2.4, "median_lifetime_ps": 5.2, "percent_of_heat_capacity_that_carries_half_the_heat": 2.0}, "frequency_below_which_heat_is_carried_cm-1": {"50%": 67, "90%": 134}, "percent_of_heat_by_frequency_cm-1": {"0 to 20": 7, "20 to 40": 23, "40 to 60": 15, "60 to 80": 16, "80 to 100": 15, "100 to 120": 10, "120 to 140": 4, "140 to 160": 2, "160 to 180": 3, "over 180": 4}, "percent_of_heat_by_branch": {"1": 31, "2": 21, "3": 26, "4": 6, "5": 7, "6": 1, "7 to 15": 8}, "modes_that_carry_the_most_heat": [{"branch": 3, "at": "q = (1/17, 0, 0)", "equivalent_wavevectors": 6, "frequency_cm-1": 26, "speed_km_per_s": 4.9, "lifetime_ps": 35, "percent_of_heat": 4.2}, {"branch": 1, "at": "q = (1/17, 0, 0)", "equivalent_wavevectors": 6, "frequency_cm-1": 15, "speed_km_per_s": 2.8, "lifetime_ps": 71, "percent_of_heat": 2.8}, {"branch": 1, "at": "q = (0, 1/17, 1/9)", "equivalent_wavevectors": 6, "frequency_cm-1": 22, "speed_km_per_s": 2.9, "lifetime_ps": 58, "percent_of_heat": 2.2}, {"branch": 2, "at": "q = (1/17, 0, 1/9)", "equivalent_wavevectors": 6, "frequency_cm-1": 22, "speed_km_per_s": 2.9, "lifetime_ps": 58, "percent_of_heat": 2.2}, {"branch": 1, "at": "q = (1/17, 0, 1/9)", "equivalent_wavevectors": 6, "frequency_cm-1": 20, "speed_km_per_s": 2.6, "lifetime_ps": 71, "percent_of_heat": 2.1}, {"branch": 1, "at": "q = (1/17, 1/17, 0)", "equivalent_wavevectors": 6, "frequency_cm-1": 24, "speed_km_per_s": 2.6, "lifetime_ps": 78, "percent_of_heat": 2.0}, {"branch": 3, "at": "q = (0, 0, 1/9)", "equivalent_wavevectors": 2, "frequency_cm-1": 25, "speed_km_per_s": 4.7, "lifetime_ps": 46, "percent_of_heat": 1.9}, {"branch": 2, "at": "q = (1/17, 0, 0)", "equivalent_wavevectors": 6, "frequency_cm-1": 16, "speed_km_per_s": 3.0, "lifetime_ps": 34, "percent_of_heat": 1.6}], "heat_capacity_weighted_anharmonic_linewidth_percent_of_frequency": 2.0, "cubic_forces_at_classical_thermal_displacements_percent_of_harmonic": 29, "four_phonon_percent_of_heat_carrying_phonons_scattering": 12, "tunnelling_percent_of_conductivity": 4}, "ground_state": {"method": "r²SCAN", "program": "dft", "energy_above_hull_meV_per_atom": 0, "magnetic_order": "antiferromagnetic"}, "notes_on_the_results": {"notes": ["The conductivity would be 17% higher without four-phonon scattering, and 3% lower in the relaxation-time approximation.", "Our own correction for the longest sound waves, which phono3py's mesh samples poorly, gives 8% of the conductivity.", "Tunnelling isn't calculated again for the mean values without four-phonon scattering, with one isotope of each element and in grains, but is held at 0.13 W/(m K).", "By the fitted force constants, the lowest optical mode at Γ is 100 cm⁻¹, moving the atoms mostly perpendicular to c, with 59% of its kinetic energy on As and 41% on Mn; and the lowest mode of the waves that double the cell, at A, is 62 cm⁻¹, moving the atoms mostly perpendicular to c, with 52% of its kinetic energy on As and 48% on Mn.", "A separate calculation of its harmonic spectrum, by frozen waves, found no imaginary mode at its own wavevectors.", "The remaining notes are on the crystal's structure and ground state.", "Learned potentials relaxed some other structures of this formula and put them higher, and DFT didn't calculate them, so one may still be lower.", "In rougher runs, whose k-points may differ, another magnetic order has nearly the lowest one's energy, and a gap in r²SCAN that is about 0.6 eV wider.", "Without a U, the gap in r²SCAN of a compound with moments on an open d shell can be several times too narrow."]}, "run_times": {"this_property": ["Drawing of randomly displaced supercells: 1 s on 4 vCPUs (Intel Xeon).", "r²SCAN single point, 118 runs (spin-polarised): from 13 s (20 atoms, 3×3×3 k-mesh) to 2.9 min (30 atoms, 80 k-points) on 16 vCPUs (AMD EPYC), summing to 82 min.", "PBEsol+U single point, 3 runs (5 atoms, spin-polarised): from 7 s (144 k-points) to 14 s (450 k-points) on 4 vCPUs (AMD EPYC), summing to 35 s.", "PBEsol+U relaxation (5 atoms, 240 k-points, spin-polarised, 5 steps): 14 s on 4 vCPUs (AMD EPYC).", "PBEsol+U single point with band energies, 3 runs (5 atoms, 450 k-points, spin-polarised): from 12 s (bands at 15 k-points) to 34 s (bands at 174 k-points) on 4 vCPUs (AMD EPYC), summing to 62 s.", "PBEsol+U DFPT permittivity and Born charges with their ground state (5 atoms, 243 k-points, 400-point k-mesh for the field's response in a reduced basis, 2,048-point k-mesh for the sum of the electric susceptibility, spin-polarised): 1.9 min on 16 vCPUs (AMD EPYC).", "phono3py and FourPhonon, phonon Boltzmann transport with three-phonon scattering and randomly sampled four-phonon processes, after a fit of force constants to given forces (5 atoms, 2,601 three-phonon q-points): 3.3 min on 16 vCPUs (AMD EPYC).", "Together these used 23 vCPU-hours."]}}